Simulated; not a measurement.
{"formula": "TaNi2Pt", "space_group": "Cmcm", "property": "optical response and colour of a metal", "method": {"name": "r²SCAN", "program": "dft", "known_error": "In our tests on 21 metals, its reflectance near 633 nm missed the measured one by 4 percentage points in the median, but by 19 to 28 in copper, TiN and AuAl₂, and in an earlier test by 38 in VN."}, "notes": ["The spectrum is that of independent particles, without local fields or spin–orbit coupling. The free electrons' damping isn't calculated, but taken as 0.1 eV. The transitions between bands are smeared by 0.1 eV, and their lifetimes, which would smooth peaks and dips, are left out.", "A reflectance is a flat surface's at normal incidence, and the colour is that of its mirror reflection in daylight. They and ε are means over polarisations. The film is free-standing and has that mean ε, and the sunlight is AM1.5G. The sphere is far smaller than the wavelength, and a value for a range is a mean over photon energy. The dip is the lowest clear local minimum from 390 to 750 nm, and its place is only rough.", "The lowest plasmon is taken as the first energy at which ε₁ rises through zero with an ε₂ under 2, or under 5 if that zero is sharp. The strongest peak of energy loss can lie far higher. Over 8 eV ε₁ often grazes zero, so the plasmon can be many eV wide, and another zero could have counted. Its energy hasn't been tested against measurement."], "values": {"unscreened_plasma_energy_of_free_electrons_eV": 3.37, "least_unscreened_plasma_energy_over_polarisations_eV": 2.89, "polarisation_of_plasmon_and_onset": "along c", "lowest_plasmon_eV": 15.18, "interband_onset_eV": null, "reflectance_percent": {"450 nm": 61, "550 nm": 57, "633 nm": 57, "650 nm": 57}, "permittivity_at_633_nm": {"ε1": 13, "ε2": 32}, "dip_in_reflectance": {"wavelength_nm": 580, "reflectance_percent": 57}, "interband_ε2": {"0.5 eV": 18, "0.75 eV": 25, "1 eV": 28, "1.25 eV": 43, "1.5 eV": 38, "2 eV": 32, "3 eV": 26, "5 eV": 8.8}, "colour_CIELAB": {"L*": 80, "a*": 1, "b*": -3, "C*": 3}, "sunlight_absorbed_by_an_opaque_piece_percent": 41, "daylight_through_a_10_nm_film_percent": 13, "width_of_hyperbolic_range_eV": 0.0, "absorption_of_a_small_sphere_in_water_um2_per_um3": {"400 to 700 nm": 7.9, "700 to 1350 nm": 2.8}, "mean_interband_ε2_from_800_to_2500_nm": 31}, "structure": {"cell": {"a": 5.368, "b": 8.995, "c": 4.392}, "sites": [["Ta", "4c", 0, 0.1622, 0.25], ["Ni", "8g", 0.2436, 0.9201, 0.25], ["Pt", "4c", 0, 0.6623, 0.25]], "relaxed_in": "r²SCAN", "starting_structure": "a calculated one from the Alexandria database"}, "ground_state": {"method": "r²SCAN", "program": "dft", "energy_above_hull_meV_per_atom": 25, "magnetic_order": "none"}, "notes_on_the_results": {"notes": ["The free electrons' plasma energy is 3.37 eV (3.6 along a, 2.9 along b and 3.6 along c). The plasmon is given for light polarised along c, where the crystal conducts best. That polarisation's ε₁ first rises through zero at 0.54 eV, but with an ε₂ of 23 that is too damped to count as a plasmon. The lowest zero that is sharp, or has little loss, is the plasmon at 15.18 eV.", "Up to 8 eV, the mean ε₂ of the transitions between bands has a local peak of 42 at 1.3 eV. For light polarised along c, the ε₂ of the transitions between bands is already over 1 at 0.3 eV, the lowest energy that is looked at, so no onset is given. A clear window, in which it stays under 1 just above the plasmon, is looked for only where the plasmon lies under 5 eV.", "At 633 nm, depending on the polarisation, it reflects 57% along a, 59% along b and 54% along c, a contrast of 5 points.", "The absorption of a small sphere of it in water has no strong, clear peak between 0.5 and 5 eV, but rises to 62 μm² per μm³ by 5 eV. The sphere's plasmon needs ε₁ near −3.5 and a small ε₂.", "From 3.01 eV to 3.19 eV, ε₁ is negative for one polarisation and positive for another, and that is the widest of several such stretches. But to count as hyperbolic it has to be larger in size than ε₂ in both, and no such range is 0.05 eV wide. Within that stretch it comes nearest at 3.08 eV, where ε is −2.7 + 31i along a, −5.8 + 29i along b and 0.87 + 21i along c.", "The remaining notes are on the crystal's structure and ground state.", "The crystal lies 25 meV per atom above another structure of this formula, one from our own calculations in space group Pmn2_1."]}, "run_times": {"this_property": ["r²SCAN single point with independent-particle optics (8 atoms, 576 k-points, 288-point k-mesh for the optics, 142 bands, k·p interpolation between the k-points): 1.9 min on 4 vCPUs (Intel Xeon)."]}}